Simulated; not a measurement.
{"formula": "C10H26O6P2Sn", "space_group": "P-1", "property": "refractive index and optical absorption", "method": {"name": "r²SCAN+rVV10 by independent particles, moved to HSE06's gap, without excitons, local fields, phonons or spin–orbit coupling", "program": "dft", "known_error": "In our tests on 54 crystals with direct gaps over 1.2 eV, it missed the refractive index measured below the gap by 3% on average, while Abbe numbers were about a quarter too high, and absorption near the edge was often only half the measured."}, "notes": ["Local fields would lower the index and the absorption most for light polarised perpendicular to its chains.", "The onsets share the error of HSE06's gap. In our tests on 19 crystals other than halides to which it gave over 6 eV, HSE06 missed the measured gap, mostly an edge of absorption, by 0.65 eV on average, and was usually too narrow.", "Coordinates of k are in the reciprocal axes of the conventional cell.", "The remaining notes are on the crystal's structure and ground state.", "The gap in r²SCAN+rVV10 is typically 20 to 30% too narrow, by our tests."], "structure": {"cell": {"a": 5.099, "b": 7.532, "c": 11.158, "alpha": 85.82, "beta": 81.85, "gamma": 72.85}, "sites": [["Sn", "1a", 0, 0, 0], ["H", "2i", 0.0643, 0.287, 0.8661], ["H", "2i", 0.0689, 0.3851, 0.6545], ["H", "2i", 0.1474, 0.7504, 0.4943], ["H", "2i", 0.1542, 0.8665, 0.2731], ["H", "2i", 0.1652, 0.9663, 0.6951], ["H", "2i", 0.1333, 0.3265, 0.4344], ["H", "2i", 0.1768, 0.088, 0.4644], ["H", "2i", 0.1887, 0.4576, 0.0462], ["H", "2i", 0.2399, 0.619, 0.7741], ["H", "2i", 0.3722, 0.1031, 0.8416], ["H", "2i", 0.3841, 0.2146, 0.6171], ["H", "2i", 0.5101, 0.5071, 0.6608], ["H", "2i", 0.4891, 0.5809, 0.1865], ["C", "2i", 0.0696, 0.1106, 0.7215], ["C", "2i", 0.0764, 0.226, 0.5005], ["C", "2i", 0.1475, 0.1402, 0.8435], ["C", "2i", 0.1588, 0.242, 0.6242], ["C", "2i", 0.4594, 0.5446, 0.7555], ["P", "2i", 0.3473, 0.2892, 0.094], ["O", "2i", 0.1869, 0.1488, 0.1113], ["O", "2i", 0.3778, 0.7588, 0.9855], ["O", "2i", 0.377, 0.3349, 0.2269]], "relaxed_in": "r²SCAN+rVV10", "starting_structure": "a measured one from the Crystallography Open Database"}, "values": {"refractive_index_at_long_wavelengths": 1.59, "electronic_permittivity": 2.54, "refractive_index_at_589_nm": 1.61, "refractive_index_at_589_nm_by_polarisation": {"at 51° from a": 1.58, "at 40° from c": 1.6, "at 50° from c": 1.63}, "birefringence_at_long_wavelengths": 0.045, "birefringence_at_589_nm": 0.049, "abbe_number": 56, "onset_of_direct_absorption_at_1_per_μm_eV": 6.99, "onset_above_band_gap_eV": 0.12, "onset_of_direct_absorption_at_10_per_μm_eV": 7.04, "direct_absorption_at_589_nm_per_μm": 0, "efficiency_of_an_ideal_solar_cell_0.5_μm_thick_by_direct_absorption_percent": 0.0}, "ground_state": {"method": "r²SCAN+rVV10", "program": "dft", "energy_above_hull_meV_per_atom": 101, "magnetic_order": "none"}, "notes_on_the_results": {"notes": ["Every transition is moved up by 0.98 eV, which makes the least direct gap 6.94 eV, as in HSE06. The band gap in HSE06 is 6.87 eV, and without phonons nothing is absorbed between the two.", "The transition across r²SCAN+rVV10's least direct gap, at the zone-boundary point k = (0, 0.5, 0.5), is forbidden or nearly so: its Kane energy 2|p|²/m is under 0.01 eV. The first transition at that point whose mean Kane energy is 1 eV or more lies 0.12 eV higher. But absorption is strong just above that gap, so the transition across the least direct gap doesn't describe the edge.", "Some polarisation reaches 1 per μm at 6.98 eV, and at 7.10 eV all of them do, a spread of 0.12 eV. The first polarisation lies at 42° from c and the last at 42° from b, 88° apart.", "Up to 14 eV, the mean ε₂, smoothed, has peaks of 2.9 at 7.2 eV, 1.2 at 7.9 eV and 2.2 at 10.7 eV."]}, "run_times": {"this_property": ["HSE06 single point with band energies (45 atoms, 16 k-points, bands at 6 k-points): 33 s on 16 vCPUs (AMD EPYC).", "r²SCAN+rVV10 single point with independent-particle optics, 2 runs (45 atoms, 48 k-points): 23 s (1 k-point for the optics, 76 empty bands) and 10 min (109 empty bands) on 16 vCPUs (AMD EPYC).", "Together these used 2.9 vCPU-hours."]}}